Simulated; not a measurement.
{"step": "Ti(N(CH3)2)2* + H* → Ti(N(CH3)2)* + HN(CH3)2*", "face": "C54-TiSi₂(131)", "about": "Part of a network of reactions for the thermal atomic layer deposition of TiSi2 on itself. The slab was cut from the crystal at rev-vdW-DF2's lattice (a = 4.805, b = 8.267, c = 8.541 Å), and is 7.5 Å thick, with its lowest 50% of atoms held and Si and Ti outermost. In rev-vdW-DF2 its surface energy is 10% above that of the lowest face that was tried, (111), at chemical potentials midway between those of the film's equilibria with its two neighbouring solids. In rev-vdW-DF2's tests of this slab with Cl, CO and an adatom, a finer k-mesh than the energies' moved an energy of adsorption by up to 0.01 eV (0.8%), a wider cell (where the site was the same) by 0.008 eV (0.5%), and more held layers by 0.01 eV (0.7%), where the percentages are of those energies' mean size. By rev-vdW-DF2's static energies this ending would take up more Si even at the film's Si-poor limit, so a lone fragment here binds to a face that would probably be partly covered. The film is taken to be this form of the crystal, though it may grow in another, or be amorphous.", "method": "Plane-wave PAW DFT in our DFT code. rev-vdW-DF2 made the structures and vibrations, from starts that learned potentials proposed, and r²SCAN+rVV10, optB88-vdW and RPBE are single points on those structures. optB88-vdW is close kin to rev-vdW-DF2, so their agreement shows little, and RPBE has no dispersion, so it binds large fragments too weakly. A star marks what is adsorbed. Each fragment is alone in its cell on a clean face, where a film that grows is crowded and rough. Energies are electronic, with no zero-point energy unless they say so. The slab is Ti24Si48, with its lowest 36 atoms held, in a cell of 1.11 nm² by 25 Å, with a dipole correction. Its k-mesh is 2×2 shifted for structures and 3×3 shifted for energies, which are extrapolated from a Gaussian smearing of 0.2 eV. Each energy had a search for lower electronic states. rev-vdW-DF2's also tested for a magnet, and the other methods have spin only where it found one. Wavenumbers are with the slab held still, so by the reduced mass the stretch of a bond to one of its atoms is too low, by up to about half where that atom is much the lighter. Reactants and products are each at their lowest found, and apart, from runs that aren't among those timed here. Atoms count as bonded within 1.22 times the sum of their covalent radii plus 0.1 Å, and hollows of different stacking aren't told apart.", "search": "The learned potential PET-MAD began 36 scans and 80 guesses with the bonds half made, and refined the lowest. Another learned potential climbed from 32 copies of the lowest tops. DFT tried 1 of the lowest paths, and a lower one may exist. Moves between sites and conformers are taken to be faster than the step. One calculator jumped between all these structures, which is the likely cause of any warning on its trajectory's energy.", "known_errors": ["Against 15 barriers of small molecules on Ru, Rh, Ir and NiAl, derived from measurements (three are those of functionals that match molecular beams, one of them RPBE), the mean absolute error was 0.41 eV (46% of the mean size) in rev-vdW-DF2, 0.50 (55%) in r²SCAN+rVV10, 0.35 (39%) in optB88-vdW and 0.16 (18%) in RPBE. On average rev-vdW-DF2 put the 7 from the gas 0.56 eV (77%) too low, the 5 splittings on the surface 0.29 eV (31%) too low and the 3 recombinations 0.28 eV (22%) too high. In rev-vdW-DF2, 29 differences between them of over 0.2 eV (0.87 on average) were 58% off, and 86% had the right sign. So rev-vdW-DF2 missed our pass mark (0.2 eV and 25%, with differences under 50% off and 85% right in sign). RPBE met it. Trends between faces are barely tested. No measured case had a halogen, a precursor or a large ligand, or was on Mo or a silicide.", "In all 26 whole reactions that were checked against tabulated enthalpies (of metal halides, carbonyls and RuO₄), all four methods put the way from the gaseous precursor to the film too far uphill, by a mean 1.6 to 1.9 eV a molecule (47% to 57% of the mean size). Their spread doesn't show this error, and how it's shared among the steps is unknown.", "A random 162 steps were searched again on PET-MAD alone, about three times as hard and from another seed. In rev-vdW-DF2 its top was over 0.1 eV lower (about 14% of a typical barrier) in 24, and that much higher in 11. Only 10 of the lower ones were converged saddles that lead to the products, and those were at most 0.5 eV lower.", "As a test of the program alone, VASP made r²SCAN+rVV10 single points on the same structures for 1099 steps of smaller fragments without spin. Its barriers differed from our DFT code's by a mean 0.004 eV (0.6% of their mean size), and by at most 0.03."], "outcome": "The top is a saddle that was converged on DFT's forces, with a negative curvature along its mode. DFT relaxations from its two sides gave the structures before and after it. Those could stop at 0.05 eV/Å, so either may be a shelf and no true minimum. It's the highest point of a path of several stages, not all of which DFT followed.", "top_above_the_reactants_eV": {"rev-vdW-DF2": 1.38, "r²SCAN+rVV10": 1.29, "optB88-vdW": 1.34, "RPBE": 1.36, "range": "0.09 eV, 7% of their mean size (0.09 eV without RPBE)"}, "reaction_energy_eV": {"rev-vdW-DF2": 0.86, "r²SCAN+rVV10": 0.88, "optB88-vdW": 0.87, "RPBE": 0.63, "range": "0.25 eV, 31% of their mean size (0.02 eV without RPBE)", "signs": "agree"}, "rates": {"about": "By transition-state theory, at kT/h over the highest in free energy of the top and the two sides, with no tunnelling, diffusion or count of equivalent paths. Where two fragments meet, a constant is per site, and is to be multiplied by both coverages. The adsorbate's atoms vibrate harmonically on a rigid slab, with imaginary modes and those under 50 cm⁻¹ raised to that, which understates the entropy of what is loosely bound.", "°C": [200, 300, 400], "forward": {"rev-vdW-DF2_zero_point_change_to_the_top_eV": 0.21, "rev-vdW-DF2_prefactor_over_the_top_at_300_°C_per_s": "1.8e+12", "log10_rate_constant_per_s": {"rev-vdW-DF2": [-4.6, -1.7, 0.4], "r²SCAN+rVV10": [-3.7, -0.9, 1.0], "optB88-vdW": [-4.2, -1.3, 0.6], "RPBE": [-4.4, -1.6, 0.5], "range": [0.9, 0.8, 0.6], "range_without_RPBE": [0.9, 0.8, 0.6]}}, "backward": {"rev-vdW-DF2_zero_point_change_to_the_top_eV": 0.01, "rev-vdW-DF2_prefactor_over_the_top_at_300_°C_per_s": "3.5e+11", "log10_rate_constant_per_s": {"rev-vdW-DF2": [5.9, 6.9, 7.6], "r²SCAN+rVV10": [7.1, 7.9, 8.4], "optB88-vdW": [6.5, 7.4, 8.0], "RPBE": [3.7, 5.0, 6.0], "range": [3.4, 2.9, 2.4], "range_without_RPBE": [1.2, 1.0, 0.8]}}}, "in_rev-vdW-DF2": {"apart": {"Ti(N(CH3)2)2*": "Ti to 3 Si and 2 Ti; N to 1 Ti (×2)", "H*": "H to 2 Ti", "Ti(N(CH3)2)*": "Ti to 4 Si and 2 Ti; C to 1 Ti; H to 1 Ti; N to 1 Ti", "HN(CH3)2*": "N to 1 Ti"}, "along_the_path": {"before": {"eV_against_the_top_on_the_structures_mesh": -0.2, "parting_Ti1–C2_Å": 2.74, "forming_N6–H20_Å": 1.03, "bonded": "Ti to 3 Si and 2 Ti; N to 1 Ti (×2)"}, "top": {"eV_against_the_top_on_the_structures_mesh": 0.0, "parting_Ti1–C2_Å": 3.67, "forming_N6–H20_Å": 1.03, "bonded": "Ti to 4 Si and 2 Ti; N to 1 Ti (×2)"}, "after": {"eV_against_the_top_on_the_structures_mesh": -0.04, "parting_Ti1–C2_Å": 4.09, "forming_N6–H20_Å": 1.03, "bonded": "Ti to 4 Si and 4 Ti; N to 1 Ti (×2)"}}, "at_the_top": {"bonds_to_the_slab_Å": {"Ti1–Si(s)": [2.39, 2.43, 2.44, 3.12], "Ti1–Ti(s)": [2.61, 3.03], "N6–Ti(s)": [2.28], "N15–Ti(s)": [2.21]}, "own_bonds_Å": {"C2–N6": 1.48, "N6–C7": 1.48, "Ti1–N15": 2.05, "C11–N15": 1.47, "Ti1–C16": 2.57, "N15–C16": 1.47}, "bader_charge_e": 0.54, "bader_charges_e": {"Ti1": 1.16, "C2": 0.3, "N6": -1.04, "C7": 0.29, "C11": 0.32, "N15": -1.19, "C16": 0.27}, "work_function_eV": {"clean": 4.38, "with_it": 3.23}, "d_band_centre_of_the_bonded_atoms_when_clean_eV": 0.95, "largest_move_of_a_slab_atom_Å": 0.77, "wavenumbers_cm-1": "59 73 83 92 119 138 162 169 187 193 213 220 240 250 254 273 304 340 359 426 506 873 881 955 996 1043 1044 1064 1100 1104 1114 1184 1197 1224 1368 1379 1389 1393 1407 1418 1419 1425 1440 1445 1447 1451 1482 2711 2873 2884 2900 2906 2916 2934 2974 2987 2993 3023 3025 3310", "structure_Å": "Ti1 0.00 0.00 0.65; C2 2.73 0.09 3.10; H3 3.02 -0.86 2.64; H4 1.63 0.16 3.12; H5 3.10 0.14 4.14; N6 3.26 1.21 2.30; C7 2.95 2.51 2.93; H8 3.28 2.53 3.98; H9 3.44 3.32 2.37; H10 1.86 2.68 2.89; C11 0.26 -2.35 2.96; H12 0.60 -1.77 3.85; H13 1.13 -2.81 2.49; H14 -0.40 -3.15 3.33; N15 -0.43 -1.48 2.01; C16 -1.44 -0.65 2.68; H17 -1.68 0.28 2.09; H18 -1.09 -0.32 3.67; H19 -2.42 -1.15 2.78; H20 4.28 1.11 2.26; Si(s) 1.21 0.94 -2.07; Si(s) 1.57 -1.26 -0.65; Si(s) -1.91 -0.34 -0.83; Si(s) 0.30 2.38 0.25; Ti(s) -0.68 -2.45 0.04; Ti(s) 2.83 0.92 0.07"}}, "doubts": ["Some of these results are doubtful; see the notes after them."], "notes_on_the_results": {"doubts": ["On a rigid slab the saddle has no imaginary mode, so its lowest one is left out of the rates.", "The top moves an atom of the slab by 0.77 Å, so it doesn't simply lie on the face as that was cut."]}, "run_times": ["a search for a fragment's poses with the learned potential PET-MAD (91 atoms): 1,796 s on 16 vCPUs (Intel Xeon).", "a search for a step's saddles with the learned potential PET-MAD (92 atoms): 3,531 s on 16 vCPUs (AMD EPYC).", "rev-vdW-DF2 search for a saddle and its ends in our DFT code, with the learned potential PET-MAD choosing the steps (92 atoms): 856 s on 16 vCPUs (Intel Xeon).", "rev-vdW-DF2 relaxation of a slab in our DFT code (72 atoms): 31 s on 16 vCPUs (AMD EPYC).", "rev-vdW-DF2 single point on a slab in our DFT code, with a search for lower electronic states, 3 runs (72 to 92 atoms): 14 to 481 s each on 16 vCPUs (AMD EPYC, Intel Xeon).", "r²SCAN+rVV10 single point on a slab in our DFT code, with a search for lower electronic states, 2 runs (72 to 92 atoms): 104 to 262 s each on 16 vCPUs (AMD EPYC, Intel Xeon).", "optB88-vdW single point on a slab in our DFT code, with a search for lower electronic states, 2 runs (72 to 92 atoms): 31 to 48 s each on 16 vCPUs (AMD EPYC).", "RPBE single point on a slab in our DFT code, with a search for lower electronic states, 2 runs (72 to 92 atoms): 32 to 40 s each on 16 vCPUs (AMD EPYC, Intel Xeon).", "searches for saddles and their ends with a learned potential, and not DFT (92 atoms): 19 s on one shared H100.", "rev-vdW-DF2 force constants of an adsorbate by finite differences in our DFT code, 4 runs (92 atoms): 453 to 651 s each on 16 vCPUs (Intel Xeon)."]}